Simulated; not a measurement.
{"series": "Capture at the levels of B_Si–Ga_Si in 4H-SiC", "what_changes": "the charge", "about": "These values are gathered from the members' own records, and the series may have further members that aren't given here. A pair of members is compared in the methods that have both. The methods disagree on it if two put it in opposite orders, each by more than any stated margin, and it's otherwise too close to tell if one is within that margin. Signs are counted likewise. A percentage is null where the mean size is within the margin. Agreement between methods doesn't show that they're right.", "quantities": [{"quantity": "the level above the valence band, in eV", "methods_and_checks": ["DFT, in supercells of 120 to 224 sites, with the screened hybrid HSE06, r²SCAN with 1/ε∞ of exact exchange (DD-r²SCAN), the middle-range hybrid HISS and plain r²SCAN. Each has its own band edges and its own curves, along the line between the two charges' minima. A small v is a vacancy. HSE06's levels passed their lab check, missing 55 measured ones, mostly in Si, Ge and GaN, by 0.13 eV on average (10% of the gap), while HISS's and r²SCAN's failed it. HSE06's differences within a host missed by 0.14 eV, nearly their own mean size, its only three in oxides were about 0.4 eV too shallow, and no gate oxide or silicon nitride was checked."], "members": [{"member": "(0/-1)", "note": "It lies on the hexagonal site of Si and the hexagonal site of Si.", "HSE06": 0.46, "DD-r²SCAN": 0.55, "HISS": 0.65, "r²SCAN": 0.24}, {"member": "(-1/-2)", "note": "It lies on the hexagonal site of Si and the hexagonal site of Si. Its own record has further notes.", "HSE06": 0.98, "DD-r²SCAN": 1.13, "HISS": 1.21, "r²SCAN": 0.73}], "agreement": {"margin": 0.03, "all methods": {"on_each_member's_sign": {"disagree": 0}, "on_each_pair's_order": {"disagree": 0}}, "DD-r²SCAN against HSE06": {"on_each_member's_sign": {"disagree": 0}, "on_each_pair's_order": {"disagree": 0}, "mean_difference": 0.12, "mean_absolute_difference_as_percent_of_the_mean_size": 16.7, "mean_absolute_difference_in_changes_between_members_as_percent_of_their_mean_size": 11.5}, "HISS against HSE06": {"on_each_member's_sign": {"disagree": 0}, "on_each_pair's_order": {"disagree": 0}, "mean_difference": 0.21, "mean_absolute_difference_as_percent_of_the_mean_size": 29.2, "mean_absolute_difference_in_changes_between_members_as_percent_of_their_mean_size": 7.7}, "r²SCAN against HSE06": {"on_each_member's_sign": {"disagree": 0}, "on_each_pair's_order": {"disagree": 0}, "mean_difference": -0.235, "mean_absolute_difference_as_percent_of_the_mean_size": 32.6, "mean_absolute_difference_in_changes_between_members_as_percent_of_their_mean_size": 5.8}}}, {"quantity": "the mean of the two charges' relaxation energies, in eV", "methods_and_checks": ["DFT, in supercells of 120 to 224 sites, with the screened hybrid HSE06, r²SCAN with 1/ε∞ of exact exchange (DD-r²SCAN), the middle-range hybrid HISS and plain r²SCAN. Each has its own band edges and its own curves, along the line between the two charges' minima. A small v is a vacancy. These missed their lab check: 20 in HSE06, mostly in GaN, were too large by 0.17 eV on average (53% of their mean), as an offset and not a factor, though changes within a host were good to 28%."], "members": [{"member": "(0/-1)", "note": "It lies on the hexagonal site of Si and the hexagonal site of Si. HISS's rests on an extended curve.", "HSE06": 0.39, "DD-r²SCAN": 0.34, "HISS": 0.53, "r²SCAN": 0.2}, {"member": "(-1/-2)", "note": "It lies on the hexagonal site of Si and the hexagonal site of Si. Its own record has further notes.", "HSE06": 0.4, "HISS": 0.54, "r²SCAN": 0.28}]}, {"quantity": "the classical barrier to capturing a hole, in eV, where the level is in the gap and the curves give one under 2.5", "methods_and_checks": ["DFT, in supercells of 120 to 224 sites, with the screened hybrid HSE06, r²SCAN with 1/ε∞ of exact exchange (DD-r²SCAN), the middle-range hybrid HISS and plain r²SCAN. Each has its own band edges and its own curves, along the line between the two charges' minima. A small v is a vacancy. These missed their lab check: half of 16 in HSE06 were 0.12 to 2.3 eV where the measured activation energy is under 0.09, so a high one doesn't show that the real capture is slow."], "members": [{"member": "(0/-1)", "note": "It lies on the hexagonal site of Si and the hexagonal site of Si. HSE06's, DD-r²SCAN's, HISS's and r²SCAN's rest on an extended curve.", "HSE06": 0.02, "DD-r²SCAN": 0.07, "HISS": 0.0, "r²SCAN": 0.01}, {"member": "(-1/-2)", "note": "It lies on the hexagonal site of Si and the hexagonal site of Si. Its own record has further notes. HSE06's, DD-r²SCAN's, HISS's and r²SCAN's rest on an extended curve."}]}]}